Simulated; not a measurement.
{"formula": "HgIn2Te2", "space_group": "P2_1/m", "property": "plasma frequency and Fermi velocity", "method": {"name": "r²SCAN+rVV10", "program": "The DFT code and BoltzTraP2 26.3.1", "known_error": "In our tests on 28 metals, its plasma frequencies missed the measured ones by 13% in the median and were mostly too high, most of all in the magnets Fe and FeSn, at 1.7 and 2.6 times the measured."}, "notes": ["BoltzTraP2 interpolated the bands from 503 irreducible k-points. The sums over the Fermi surface are at 300 K, without spin–orbit coupling. The plasma frequency is Drude's, unscreened. All electrons are taken to have one mean free path λ, which isn't calculated. Correlations that make electrons heavier are left out."], "structure": {"cell": {"a": 6.159, "b": 4.251, "c": 11.544, "beta": 94.18}, "sites": [["Hg", "2e", 0.2003, 0.25, 0.0392], ["In", "2e", 0.738, 0.25, 0.3929], ["In", "2e", 0.7892, 0.25, 0.7873], ["Te", "2e", 0.2378, 0.25, 0.4047], ["Te", "2e", 0.2904, 0.25, 0.788]], "relaxed_in": "r²SCAN+rVV10", "starting_structure": "a calculated one from the Alexandria database"}, "values": {"plasma_frequency_eV": 4.28, "rms_fermi_velocity_1e5_m_per_s": 7.86, "resistivity_times_mean_free_path_1e-16_ohm_m2": 22.3, "lowest_plasma_frequency_eV": 3.96, "highest_plasma_frequency_eV": 4.72, "resistivity_times_mean_free_path_along_best_axis_1e-16_ohm_m2": 18.8, "resistivity_times_mean_free_path_along_worst_axis_1e-16_ohm_m2": 27.9}, "ground_state": {"method": "r²SCAN+rVV10", "program": "dft", "energy_above_hull_meV_per_atom": 86, "magnetic_order": "none"}, "notes_on_the_results": {"notes": ["The plasma frequency is 4.72 eV at 13° from a, 4.13 along b and 3.96 at 13° from the normal to the ab plane, with a root mean square of 4.28. On their own k-mesh, these sums have 0.34 states per eV and atom at the Fermi level.", "The resistivity times λ is 18.8 × 10⁻¹⁶ Ω m² at 12° from a, 22.0 along b and 27.9 at 12° from the normal to the ab plane, with a harmonic mean of 22.3."]}, "run_times": {"this_property": ["r²SCAN+rVV10 single point with band energies, 5 runs (10 atoms, 168 k-points): from 13 s (bands at 76 k-points) to 28 s (bands at 503 k-points) on 16 vCPUs (AMD EPYC), summing to 92 s.", "BoltzTraP2, band interpolation and Boltzmann transport, 3 runs (10 atoms, 4 bands): from 6 s (76 irreducible k-points) to 7 s (503 irreducible k-points) on 4 vCPUs (AMD EPYC), summing to 20 s.", "Together these used 26 vCPU-minutes."]}}